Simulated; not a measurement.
{"film": "amorphous Ga–Zn oxide (Ga:Zn = 5:1)", "defect": "one added H", "method": "Plane-wave PAW DFT in VASP 6.6.1, with the potentials In_d, Ga_d_GW, Zn, O and H, at 450 eV, in a periodic amorphous cell of about 72 metal atoms, made self-consistent at the one k-point (¼, ¼, ¼). Each run begins with a rough one in PBEsol, which in a charged cell gives a BRMIX warning, as it starts from neutral atoms. Every run is a single point at a structure that r²SCAN relaxed in our DFT code, in a cell that a learned potential had quenched. A defect's structure is a minimum from a search about one site. It needn't be the lowest there, nor its charge the stable one. The cell has one defect for about 100 O, and a uniform background cancels any charge. Its O are matched to the perfect film's by the least movement, which also names any vacant site, and a distance from the defect is from the nearest of that site and its H. r²SCAN and LAK are meta-GGAs, and HSE06 is a screened hybrid. A shift is a core electron's binding energy, as XPS sees it, less its element's mean in the perfect cell. An initial-state shift has no hole, and is that of the depth of r²SCAN's 1s level, for the metals too. A shift with the hole comes from the cost in total energy of taking an electron from one atom's O 1s, In 3d, Ga 2p or Zn 2p shell and out of the cell, while the valence electrons relax, without spin, and the atoms and the other core electrons are held. That cost less the 1s level's depth is set against its mean over eight O, or two atoms of that metal, drawn at random from the perfect cell, and the difference is added to the initial-state shift. A defect's cell is aligned with the perfect one on the levels of the half of the atoms that lie furthest from the defect. The atoms described are any hydroxyl's O, the nearest metal to any H on metal and, where electrons are trapped, the nearby metal or pair of metals whose spheres gain most s electrons in r²SCAN. Beside an H, those must also match the metals that hold the electrons in our DFT code. If that leaves no O or no metal, the most changed one is added, which is that within 4 Å whose 1s level the defect moves most, up or down. In, Ga and Zn count as bonded to O within 2.65, 2.35 and 2.5 Å, and to H within 2.45, 2.2 and 2.25, and H to O within 1.3.", "film's_making": "The film is modelled by 8 cubic, periodic and stoichiometric cells of 174 atoms, with no surface and no hydrogen of their own. A learned potential cooled each from a melt, at 10 K/ps from 1,900 to 700 K, at no pressure. r²SCAN relaxed the cells to zero pressure, though a cube keeps a shear stress of about 1 GPa, and aged them: it put a vacancy (neutral, and +2) or a proton at each O, or a hydride beside each metal atom, relaxed, undid that and relaxed again, and kept any form that was over 0.04 eV lower with no O–O or metal–metal bond. A wider search can still find lower ones. A sputtered or ALD film isn't made so, and its structure may differ.", "known_errors": "An initial-state shift can have the wrong sign beside a defect: in our first 450 or so defects, r²SCAN's hole added 0.4 to 1.0 eV at a hydroxyl, and took 0.3 to 1.0 eV from a metal with trapped electrons, 0.2 ± 0.1 from a hydride's metal and 0.1 ± 0.2 from an O beside a vacancy. Beside a charged defect that was alone, with no free carriers, the shifts would be roughly 0.2 eV higher for each positive charge and lower for each negative one, which can be 100% of them, and that isn't added. The few drawn atoms leave the zero of the shifts with a hole unsure by about 0.04 eV, or 8% of a shift of 0.5 eV. In five defects' cells, a cutoff of 600 eV or four k-points moved r²SCAN's shifts by at most 0.01 eV, or 2% of their mean size. Between gases, such shifts were within about 5% of those of PySCF with all electrons, though each metal had only two or three gases. No larger cell was tried, and no second code has repeated a film.", "lab_check": "Against hydroxyls' measured O 1s shifts in eight crystalline hydroxides and oxyhydroxides, r²SCAN's were 14% (0.16 eV) off on average, mostly too small, which passes our bar of 25%. LAK's and HSE06's were 12% off. In amorphous InGaZnO₄, ZnGa₂O₄ and ZnAl₂O₄, seven separations of O 1s from a metal's line, less the same in that metal's own oxide, were 92% (0.23 eV) off in r²SCAN, which misses that bar, though the sources themselves scatter by 0.1 to 0.3 eV. The shifts of metal–metal bonds in GaSe and InSe had the right sign and were 33% too small, but are too few for a test. No shift at a vacancy or a hydride was checked.", "series": "XPS shifts: added H atoms in amorphous Ga–Zn oxide (Ga:Zn = 5:1)", "cell": {"name": "cell 3, site 92", "atoms_with_no_defect": "Ga60 Zn12 O102", "side_Å": 12.83, "film's_density_g/cm³": 5.2}, "charge": "−1", "hydrogen_is": "H on metal", "atoms_within_4_Å_of_the_defect_or_described_below,_by_their_numbers_in_this_cell,_xyz_in_Å": "H 174: 0.00 0.00 0.00; Ga 33: 1.12 0.90 0.79; Ga 34: -1.05 -1.02 -0.75; O 130: -0.36 2.13 0.99; O 83: -1.47 -1.43 1.20; O 73: 0.24 -1.47 -1.97; O 154: 1.43 1.78 -1.07; O 92: 1.08 -0.44 2.27; O 113: 2.63 -0.69 -0.28; O 129: -2.48 0.10 -1.32; Ga 40: -0.68 -0.71 2.71; Ga 52: 1.78 -2.09 -1.27; Ga 2: 2.84 0.70 -1.47; O 160: 2.81 1.56 1.35; O 112: -1.89 -2.81 -1.02; Zn 67: -1.97 2.17 2.10; Ga 37: 0.62 2.45 -2.60; O 89: 1.14 -3.52 -0.23; O 136: -1.74 0.66 3.30; Ga 38: -0.05 3.83 0.37; Ga 18: -3.68 1.17 -0.29; O 169: -0.65 1.42 -3.59", "about_this_form": ["This form came from a search for H on metal, which usually isn't the lowest at this charge: in r²SCAN a hydroxyl beside a metal–metal bond is often lower."], "atoms": [{"line": "O 1s of atom 73", "is": "the most changed O within 4 Å", "neighbours_(and_how_many_O_each_metal_has)": "Ga at 1.80 Å (4 O), Ga at 1.83 Å (4 O)", "from_the_defect_Å": 2.47, "in_the_perfect_film": "Ga at 1.78 Å (4 O), Ga at 1.99 Å (6 O), Ga at 2.09 Å (5 O)", "moved_from_there_Å": 1.47, "initial-state_shift_in_r²SCAN_eV": -1.28, "of_which_the_change_from_the_perfect_film_eV": -0.93, "shift_with_the_hole_eV": {"r²SCAN": -1.41, "LAK": -1.4, "HSE06": -1.45}}, {"line": "Ga 2p of atom 33", "is": "the nearest metal to an H on metal", "neighbours": "O at 1.90, 1.93, 2.00 and 2.08 Å; H at 1.63 Å; nearest metal Ga at 2.85 Å", "from_the_defect_Å": 1.63, "in_the_perfect_film": "O at 1.97, 1.97, 1.99, 2.01, 2.06 and 2.20 Å; nearest metal Ga at 2.77 Å", "moved_from_there_Å": 0.36, "initial-state_shift_in_r²SCAN_eV": 0.21, "of_which_the_change_from_the_perfect_film_eV": 0.17, "shift_with_the_hole_eV": {"r²SCAN": -0.02, "LAK": 0.02, "HSE06": -0.02}}], "other_atoms_within_4_Å": {"columns": "the atom (and its neighbours), its distance from the defect in Å, its initial-state shift in r²SCAN, and the change in that from the perfect film, in eV", "rows": ["Ga 34 (4 O and 1 H, was 4 O) 1.65 -0.01 -0.28", "O 130 (Ga2Zn) 2.38 -0.33 -0.21", "O 83 (Ga3) 2.38 0.20 -0.38", "O 154 (Ga3) 2.53 -0.06 0.07", "O 92 (Ga3) 2.55 0.25 0.00", "O 113 (Ga2Zn, was Ga3Zn) 2.73 -0.17 -0.01", "O 129 (Ga3) 2.81 0.52 -0.14", "Ga 40 (4 O) 2.88 0.06 -0.13", "Ga 52 (4 O, was 5 O) 3.02 -0.46 -0.40", "Ga 2 (4 O) 3.28 0.03 -0.12", "O 160 (Ga2Zn) 3.48 0.02 0.34", "O 112 (Ga3) 3.53 0.35 -0.45", "Zn 67 (4 O) 3.61 -0.28 -0.20", "Ga 37 (4 O) 3.62 0.10 0.02", "O 89 (Ga2Zn) 3.71 -0.03 0.06", "O 136 (Ga2Zn) 3.79 -0.09 -0.06", "Ga 38 (4 O) 3.85 0.09 -0.10", "Ga 18 (5 O) 3.88 -0.12 0.13", "O 169 (Ga3) 3.92 -0.07 0.01"]}, "initial-state_shifts_in_r²SCAN_of_the_cell's_102_O": {"mean_change_from_the_perfect_film_of_the_12_within_4_Å_eV": -0.14, "greatest_eV": {"here": 0.85, "at_the_same_sites_in_the_perfect_film": 0.97}, "number_over_+0.8_eV": {"here": 2, "at_the_same_sites_in_the_perfect_film": 2}}, "rough_addition_to_the_shifts_beside_the_defect_if_it_were_alone,_with_no_background_or_free_carriers,_as_a_point_charge_in_the_film's_calculated_static_permittivity_eV": -0.24, "mean_seconds_for_one_hole_on_16_vCPUs,_with_the_last_two_starting_from_r²SCAN's_orbitals": {"the start in PBEsol": 323, "r²SCAN": 385, "LAK": 361, "HSE06": 3289}, "run_times": ["r²SCAN ground state, with core levels and field gradients, in VASP, 2 runs (174 to 175 atoms): 497 to 633 s each on 16 vCPUs (AMD EPYC, Intel Xeon).", "single points with a core hole in r²SCAN, then LAK, then HSE06, in VASP, 2 runs (175 atoms): 4,136 to 4,585 s each on 16 vCPUs (AMD EPYC, Intel Xeon).", "LAK ground state, with core levels and field gradients, in VASP (175 atoms): 541 s on 16 vCPUs (AMD EPYC).", "HSE06 ground state, with core levels and field gradients, in VASP (175 atoms): 4,398 s on 16 vCPUs (Intel Xeon)."]}